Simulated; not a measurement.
{"formula": "Sc2Fe3Sn", "space_group": "P6_3/mmc", "property": "Bader charges", "method": {"name": "r²SCAN, with Bader's analysis of the density", "program": "our DFT code", "known_error": "In our tests on over 100 crystals, our DFT code's and VASP's mean charges of an element differed by 0.01 e in the median, and by about 0.3 e at most, in perchlorates, where our DFT code's match a calculation with all the electrons."}, "notes": ["A Bader charge is not an oxidation state: in a salt it's usually smaller, and in an alloy it also counts how the atoms share the space.", "Our own script averages the atoms' charges, and gives any maximum of the density on a bond between two like atoms of a non-metal or metalloid to those atoms.", "Electrons between the atoms, as in an electride, count as an atom's unless the density has a maximum there.", "The values leave out spin–orbit coupling.", "The remaining notes are on the crystal's structure and ground state.", "r²SCAN puts the magnetic metals Cr, Fe and Co too low in energy beside many of their compounds, so one that has been made can seem unstable, most of all where that element is among its competing phases.", "r²SCAN can give a metal moments that are too large, or that the real one lacks, and can choose the wrong order."], "structure": {"cell": {"a": 5.181, "c": 8.512}, "sites": [["Sc", "4f", "1/3", "2/3", 0.0654], ["Fe", "6h", 0.8212, 0.6424, 0.25], ["Sn", "2a", 0, 0, 0]], "relaxed_in": "r²SCAN", "starting_structure": "a calculated one from the Alexandria database"}, "values": {"mean_charges_e": {"Sc": 1.46, "Fe": -0.62, "Sn": -1.04}, "mean_basin_volumes_Å3": {"Sc": 11.7, "Fe": 17.2, "Sn": 23.9}}, "ground_state": {"method": "r²SCAN", "program": "our DFT code", "energy_above_hull_meV_per_atom": 93, "magnetic_order": "antiferromagnetic"}, "run_times": {"this_property": ["Our DFT code, r²SCAN single point with Bader charges (12 atoms, 600 k-points, spin-polarised): 35 s on 16 vCPUs (AMD EPYC)."]}}